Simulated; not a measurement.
{"material": "amorphous SiO₂/largely crystalline HfO₂ with an oxide layer of 75% Ge and 25% Zr", "family": "dipole layers between amorphous silica and largely crystalline hafnia", "design": {"dopant": "Zr", "codopant": "Ge", "share": 75}, "added_cations_1e14_per_cm2": {"Ge": 5.44, "Zr": 1.81}, "method": "Learned potentials made this structure. NEP89 quenched the two films, and PET-MAD relaxed them, and then, with every mass set to 25 u, melted the middle of the stack at 5000 K, held it at 3200 K for 4.5 ps, cooled it to 1400 K in 9 ps and then to 100 K, and relaxed it. r²SCAN at 500 eV (PAW, Γ point, dipole correction) then relaxed it for up to 12 steps, towards 0.12 eV/Å. Atoms tagged 0 stayed where the potentials put them, and those tagged 2 moved as one body. The undoped stacks' and crystalline oxides' values were calculated beforehand in the DFT code, with the same PAW files. A threshold shift is the vacuum step of a blank, which is the same stack with a layer of HfO₂, less this stack's.", "check_against_measurements": "This method missed its check: for six elements, differences between mean shifts were 0.32 V off, where 0.25 was allowed and predicting no change gives 0.44. That supports a large change's direction, and not its size. The other quantities are unchecked. No measured shift was compared for Ge. No measured shift was compared for Zr.", "limits": "There is no silicon channel, gate metal or fixed charge, and the layer was put at the interface by hand. The potentials have no explicit long-range electrostatics. PET-MAD's energies favour large dipoles more than r²SCAN's do, so it probably exaggerates differences between layers. The slab's free faces can set its gap. The melt's height is fixed by an assumed volume for each oxide, which the added thickness mostly repeats.", "note": "This is one small glass. Its step scatters from glass to glass by 0.6 to 1.2 V, depending on the layer, so only the mean of many is a prediction. A state's shares are as the DFT code divides it among the atoms, and another division would give other shares.", "zero_of_the_shifts": "The blank only adds HfO₂ to HfO₂, which should shift nothing, yet its vacuum step lies 0.26 ± 0.05 V from that of the stack with no layer, for an unknown cause. So the zero of these shifts is unsure by about that much, and those from the blank were mostly more negative than the measured ones. This layer's mean shift is negative from the blank and positive from the stack with no layer, so the calculation doesn't show which way it moves a threshold.", "threshold_shift_of_all_cells_V": {"mean": -0.076, "standard_error": 0.07, "cells": 124, "mean_from_the_stack_with_no_layer": 0.179}, "r2SCAN": {"vacuum_step_hafnia_less_silica_eV": -2.098, "slab_gap_eV": 4.283, "highest_filled_state_shares": {"O": 0.95, "Si": 0.0, "Hf": 0.02, "Ge": 0.01, "Zr": 0.01}, "lowest_empty_state_shares": {"O": 0.42, "Si": 0.0, "Hf": 0.55, "Ge": 0.02, "Zr": 0.01}, "threshold_shift_V": 0.822, "largest_force_left_eV_per_angstrom": 0.042, "dopants": {"Ge": {"effective_coordination_number": 4.12, "oxygen_bond_angstrom": 1.772, "share_of_its_oxygens_on_Si": 0.29, "share_of_its_oxygens_on_Hf": 0.38}, "Zr": {"effective_coordination_number": 4.37, "oxygen_bond_angstrom": 2.026, "share_of_its_oxygens_on_Si": 0.0, "share_of_its_oxygens_on_Hf": 0.6}}, "Si_O_Si_bridges": 45, "oxygens_on_one_Si": 6, "O_O_bonds": 0}, "structure_from_the_learned_potentials": {"cell_angstrom": [10.5, 10.5, 29.0], "elements": "O O O O O O Si O Si Si Si O O O O O Si Si Si O O O O O O Si Si Si O O O Si O O O O Si O O O O Si O O O O Si Si O O Si Si O O Si O O O O O Si Si Si Si O O O Si O O O Si O O Hf O O Hf Hf Hf O O O Hf O O O O Hf O O O Hf O O Hf O O O O Hf O Hf O O Hf O O O O O O Hf Hf Hf O Hf Hf O O O Hf Hf O Hf O O O Hf O Hf O O O O O O O O Hf Hf O O Hf Ge Ge O O O O O Zr O O O O O O O O Zr Ge O O O Ge Ge Ge", "tags": "010001100100101110101101100111011110100001101111011100001100000110101010222211121121122122122121222111221222211122111111122211121211212121222211111111111111111111111111", "positions_angstrom": [[2.609, 7.785, 8.163], [9.681, 2.782, 15.215], [5.663, 5.964, 8.38], [4.306, 8.141, 6.214], [8.296, 1.01, 6.051], [6.954, 7.949, 11.836], [8.715, 1.355, 11.524], [8.242, 5.737, 7.374], [5.286, 4.387, 8.313], [10.276, 3.758, 12.075], [10.488, 8.053, 6.328], [6.395, 3.799, 7.304], [3.551, 3.212, 11.032], [2.153, 3.563, 5.594], [5.73, 3.805, 9.739], [1.263, 9.831, 9.294], [2.508, 4.373, 11.21], [8.825, 5.439, 5.888], [1.304, 8.23, 9.003], [3.838, 4.085, 7.651], [4.825, 1.131, 10.248], [3.089, 5.805, 11.66], [0.274, 1.742, 5.884], [7.823, 2.47, 10.706], [5.415, 9.857, 12.489], [6.728, 1.001, 6.381], [0.624, 3.317, 6.128], [4.372, 8.988, 13.361], [7.819, 6.929, 9.599], [9.749, 0.511, 10.619], [6.477, 1.127, 8.009], [5.692, 0.266, 9.172], [1.378, 3.859, 12.254], [6.718, 9.9, 10.087], [5.811, 2.887, 12.133], [6.797, 8.0, 7.398], [0.73, 3.55, 9.286], [1.538, 8.068, 5.81], [9.853, 0.628, 8.079], [2.889, 5.972, 6.139], [6.051, 10.086, 5.957], [2.256, 7.189, 11.853], [1.12, 1.98, 9.511], [4.785, 4.361, 5.234], [3.752, 1.311, 12.783], [1.888, 4.579, 9.723], [4.501, 2.055, 11.588], [0.277, 0.602, 9.388], [9.567, 6.902, 5.59], [10.057, 3.904, 10.417], [6.779, 9.569, 11.673], [7.78, 6.698, 11.18], [9.976, 4.324, 5.559], [4.895, 9.647, 8.279], [7.15, 6.618, 8.192], [6.222, 2.207, 5.397], [1.19, 7.003, 13.061], [1.463, 7.572, 10.481], [7.487, 4.775, 5.125], [0.604, 3.731, 7.683], [3.409, 4.463, 6.117], [5.507, 8.925, 6.96], [6.265, 3.812, 5.683], [6.715, 3.643, 11.013], [3.372, 8.253, 12.332], [0.049, 7.833, 7.98], [9.632, 2.308, 12.508], [2.859, 7.511, 6.579], [9.271, 6.994, 11.713], [9.984, 9.557, 5.979], [7.829, 0.192, 12.245], [9.77, 0.587, 6.472], [8.856, 3.604, 21.861], [1.863, 8.855, 21.868], [7.106, 10.268, 22.346], [3.606, 1.209, 23.875], [10.497, 4.719, 20.234], [3.593, 0.919, 18.517], [1.804, 3.311, 19.802], [5.358, 2.356, 23.449], [1.735, 7.116, 18.203], [5.334, 5.172, 18.636], [3.611, 8.9, 23.826], [0.174, 0.747, 18.549], [3.783, 4.978, 16.515], [1.859, 6.133, 22.058], [7.109, 6.459, 23.87], [0.118, 7.434, 20.084], [7.108, 5.018, 22.345], [1.858, 3.605, 21.864], [7.062, 1.537, 16.41], [5.361, 3.602, 21.862], [3.607, 10.268, 22.349], [3.261, 0.636, 16.381], [8.858, 8.853, 21.864], [7.168, 5.924, 18.221], [0.109, 6.459, 23.872], [5.356, 0.881, 22.06], [7.108, 1.21, 23.871], [4.453, 2.618, 14.983], [0.106, 5.971, 18.669], [1.647, 4.615, 18.254], [8.857, 2.356, 23.446], [3.609, 3.651, 23.82], [3.827, 7.516, 19.557], [1.86, 7.604, 23.45], [1.858, 0.883, 22.06], [0.107, 1.211, 23.873], [3.61, 6.457, 23.871], [3.414, 4.765, 20.152], [6.941, 7.497, 19.546], [1.814, 1.898, 18.33], [0.108, 10.27, 22.349], [3.608, 5.018, 22.344], [8.857, 8.519, 19.702], [8.971, 1.874, 18.116], [5.329, 3.479, 19.739], [3.368, 5.804, 18.292], [7.232, 4.7, 20.196], [2.067, 9.818, 18.151], [4.69, 2.629, 17.846], [5.359, 7.605, 23.446], [1.858, 2.356, 23.448], [0.107, 8.901, 23.824], [5.365, 8.812, 19.802], [3.562, 10.006, 20.224], [6.919, 2.211, 19.448], [8.858, 0.88, 22.058], [1.947, 8.52, 19.736], [5.356, 8.853, 21.861], [7.265, 0.406, 17.989], [7.265, 9.954, 20.13], [5.359, 6.13, 22.056], [3.658, 2.228, 20.079], [7.105, 8.902, 23.821], [7.058, 9.397, 16.404], [7.108, 3.652, 23.822], [9.059, 9.745, 18.051], [0.105, 3.652, 23.819], [0.108, 5.02, 22.346], [8.859, 7.605, 23.449], [8.859, 6.132, 22.058], [0.178, 9.94, 20.135], [8.734, 3.241, 19.777], [2.679, 9.428, 16.32], [3.36, 1.291, 14.531], [4.062, 8.389, 16.758], [5.283, 8.05, 14.337], [5.353, 10.281, 18.38], [9.734, 10.408, 14.305], [8.833, 4.497, 18.054], [9.72, 9.097, 15.774], [6.322, 6.856, 16.747], [9.684, 4.851, 13.134], [7.247, 5.146, 11.443], [1.66, 1.723, 14.343], [1.19, 8.675, 15.818], [0.166, 0.498, 16.515], [3.443, 9.887, 14.4], [0.016, 2.198, 20.053], [8.239, 3.052, 16.501], [10.006, 6.593, 13.24], [9.0, 7.082, 18.113], [9.406, 7.436, 14.647], [6.562, 4.197, 16.378], [4.86, 3.624, 16.354], [0.093, 1.326, 14.938], [5.729, 8.296, 16.019]]}, "structure_after_r2SCAN": {"cell_angstrom": [10.5, 10.5, 29.0], "elements": "O O O O O O Si O Si Si Si O O O O O Si Si Si O O O O O O Si Si Si O O O Si O O O O Si O O O O Si O O O O Si Si O O Si Si O O Si O O O O O Si Si Si Si O O O Si O O O Si O O Hf O O Hf Hf Hf O O O Hf O O O O Hf O O O Hf O O Hf O O O O Hf O Hf O O Hf O O O O O O Hf Hf Hf O Hf Hf O O O Hf Hf O Hf O O O Hf O Hf O O O O O O O O Hf Hf O O Hf Ge Ge O O O O O Zr O O O O O O O O Zr Ge O O O Ge Ge Ge", "tags": "010001100100101110101101100111011110100001101111011100001100000110101010222211121121122122122121222111221222211122111111122211121211212121222211111111111111111111111111", "positions_angstrom": [[2.609, 7.785, 8.163], [9.597, 2.421, 15.121], [5.663, 5.964, 8.38], [4.306, 8.141, 6.214], [8.296, 1.01, 6.051], [7.062, 7.883, 11.855], [8.685, 1.27, 11.486], [8.242, 5.737, 7.374], [5.286, 4.387, 8.313], [10.304, 3.598, 12.036], [10.488, 8.053, 6.328], [6.395, 3.799, 7.304], [3.544, 3.07, 11.0], [2.153, 3.563, 5.594], [5.712, 3.778, 9.735], [1.249, 9.768, 9.344], [2.528, 4.246, 11.186], [8.825, 5.439, 5.888], [1.294, 8.18, 9.005], [3.838, 4.085, 7.651], [4.891, 1.051, 10.257], [3.122, 5.676, 11.617], [0.274, 1.742, 5.884], [7.801, 2.416, 10.713], [5.424, 9.69, 12.446], [6.728, 1.001, 6.381], [0.624, 3.317, 6.128], [4.365, 8.77, 13.227], [7.82, 6.886, 9.602], [9.689, 0.409, 10.572], [6.477, 1.127, 8.009], [5.742, 0.219, 9.164], [1.4, 3.73, 12.23], [6.763, 9.817, 10.058], [5.783, 2.819, 12.138], [6.797, 8.0, 7.398], [0.733, 3.475, 9.268], [1.538, 8.068, 5.81], [9.853, 0.628, 8.079], [2.889, 5.972, 6.139], [6.051, 10.086, 5.957], [2.247, 7.038, 11.771], [1.12, 1.908, 9.506], [4.785, 4.361, 5.234], [3.735, 1.12, 12.708], [1.899, 4.483, 9.716], [4.506, 1.941, 11.582], [0.264, 0.538, 9.388], [9.567, 6.902, 5.59], [10.059, 3.806, 10.4], [6.809, 9.479, 11.646], [7.808, 6.603, 11.17], [9.976, 4.324, 5.559], [4.895, 9.647, 8.279], [7.15, 6.618, 8.192], [6.222, 2.207, 5.397], [1.214, 6.821, 13.003], [1.418, 7.42, 10.429], [7.487, 4.775, 5.125], [0.604, 3.731, 7.683], [3.409, 4.463, 6.117], [5.507, 8.925, 6.96], [6.265, 3.812, 5.683], [6.683, 3.583, 11.014], [3.349, 8.143, 12.159], [0.049, 7.833, 7.98], [9.676, 2.147, 12.458], [2.859, 7.511, 6.579], [9.326, 6.803, 11.656], [9.984, 9.557, 5.979], [7.787, 0.147, 12.244], [9.77, 0.587, 6.472], [8.72, 3.153, 21.725], [1.728, 8.404, 21.732], [6.971, 9.818, 22.21], [3.471, 0.758, 23.739], [10.38, 4.29, 20.105], [3.48, 0.535, 18.413], [1.673, 2.901, 19.673], [5.222, 1.905, 23.313], [1.583, 6.716, 18.073], [5.194, 4.826, 18.547], [3.476, 8.449, 23.69], [0.045, 0.345, 18.43], [3.703, 4.671, 16.385], [1.724, 5.682, 21.922], [6.974, 6.008, 23.734], [-0.03, 7.006, 19.952], [6.972, 4.567, 22.209], [1.723, 3.154, 21.728], [6.915, 1.172, 16.293], [5.226, 3.151, 21.726], [3.472, 9.817, 22.214], [3.168, 0.326, 16.287], [8.722, 8.402, 21.728], [7.028, 5.492, 18.01], [-0.026, 6.008, 23.736], [5.221, 0.43, 21.924], [6.973, 0.759, 23.735], [4.412, 2.319, 14.892], [-0.028, 5.542, 18.544], [1.53, 4.201, 18.12], [8.722, 1.905, 23.31], [3.474, 3.2, 23.684], [3.686, 7.119, 19.408], [1.725, 7.153, 23.314], [1.723, 0.432, 21.924], [-0.028, 0.76, 23.737], [3.475, 6.006, 23.735], [3.278, 4.352, 20.026], [6.78, 7.098, 19.343], [1.688, 1.48, 18.244], [-0.027, 9.819, 22.213], [3.473, 4.567, 22.208], [8.711, 8.08, 19.542], [8.821, 1.428, 17.991], [5.201, 3.097, 19.611], [3.226, 5.419, 18.172], [7.104, 4.278, 20.064], [1.974, 9.417, 18.006], [4.535, 2.299, 17.742], [5.224, 7.154, 23.31], [1.723, 1.905, 23.312], [-0.028, 8.45, 23.688], [5.232, 8.398, 19.66], [3.418, 9.584, 20.101], [6.775, 1.811, 19.317], [8.723, 0.429, 21.922], [1.803, 8.117, 19.588], [5.221, 8.402, 21.725], [7.13, -0.026, 17.817], [7.152, 9.521, 19.986], [5.224, 5.679, 21.92], [3.542, 1.822, 19.973], [6.97, 8.451, 23.685], [6.879, 9.045, 16.285], [6.973, 3.202, 23.686], [8.975, 9.304, 17.872], [-0.03, 3.201, 23.683], [-0.027, 4.569, 22.21], [8.724, 7.154, 23.313], [8.724, 5.681, 21.922], [0.052, 9.51, 19.994], [8.585, 2.81, 19.644], [2.631, 9.107, 16.185], [3.313, 1.006, 14.437], [3.974, 8.022, 16.617], [5.2, 7.727, 14.16], [5.225, 9.904, 18.282], [9.718, 10.077, 14.165], [8.728, 4.059, 17.929], [9.724, 8.784, 15.658], [6.24, 6.471, 16.538], [9.688, 4.649, 13.115], [7.227, 5.078, 11.453], [1.615, 1.439, 14.253], [1.176, 8.346, 15.635], [0.114, 0.175, 16.392], [3.446, 9.631, 14.301], [-0.128, 1.777, 19.922], [8.134, 2.645, 16.385], [10.044, 6.371, 13.172], [8.853, 6.632, 18.001], [9.385, 7.123, 14.591], [6.477, 3.855, 16.385], [4.767, 3.307, 16.271], [0.049, 1.004, 14.807], [5.61, 7.912, 15.854]]}, "run_times": ["melt and quench of 2 cells with the learned potential PET-MAD, 64 runs (168 atoms): 2,061 to 5,232 s each on 4 vCPUs (AMD EPYC, Intel Xeon).", "r²SCAN relaxation, 128 runs (168 atoms): 105 to 713 s each on 16 vCPUs (AMD EPYC, Intel Xeon).", "HSE06 single point, 3 runs (168 atoms): 410 to 518 s each on 16 vCPUs (AMD EPYC)."]}